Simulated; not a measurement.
{"formula": "ThOs2B2", "space_group": "Fddd", "property": "plasma frequency and Fermi velocity", "method": {"name": "r²SCAN", "program": "The DFT code and BoltzTraP2 26.3.1", "known_error": "In our tests on 28 metals, its plasma frequencies missed the measured ones by 13% in the median and were mostly too high, most of all in the magnets Fe and FeSn, at 1.7 and 2.6 times the measured."}, "notes": ["BoltzTraP2 interpolated the bands from 254 irreducible k-points. The sums over the Fermi surface are at 300 K, without spin–orbit coupling. The plasma frequency is Drude's, unscreened. All electrons are taken to have one mean free path λ, which isn't calculated. Correlations that make electrons heavier are left out."], "structure": {"origin_choice": 2, "cell": {"a": 6.6, "b": 9.075, "c": 10.123}, "sites": [["Th", "8a", 0.125, 0.125, 0.125], ["Os", "16g", 0.125, 0.125, 0.4875], ["B", "16f", 0.125, 0.4418, 0.125]], "relaxed_in": "r²SCAN", "starting_structure": "a calculated one from the Materials Project"}, "values": {"plasma_frequency_eV": 3.39, "rms_fermi_velocity_1e5_m_per_s": 5.0, "resistivity_times_mean_free_path_1e-16_ohm_m2": 22.4, "lowest_plasma_frequency_eV": 2.9, "highest_plasma_frequency_eV": 4.18, "resistivity_times_mean_free_path_along_best_axis_1e-16_ohm_m2": 15.2, "resistivity_times_mean_free_path_along_worst_axis_1e-16_ohm_m2": 29.4}, "ground_state": {"method": "r²SCAN", "program": "dft", "energy_above_hull_meV_per_atom": 0, "magnetic_order": "none"}, "notes_on_the_results": {"notes": ["The plasma frequency is 4.18 eV along b, 2.94 along a and 2.90 along c, with a root mean square of 3.39. On their own k-mesh, these sums have 0.27 states per eV and atom at the Fermi level.", "The resistivity times λ is 15.2 × 10⁻¹⁶ Ω m² along b, 29.2 along a and 29.4 along c, with a harmonic mean of 22.4."]}, "run_times": {"this_property": ["r²SCAN single point with band energies, 3 runs (10 atoms, 7×7×7 k-mesh): from 8 s (bands at 99 k-points) to 13 s (bands at 320 k-points) on 16 vCPUs (AMD EPYC), summing to 33 s.", "BoltzTraP2, band interpolation and Boltzmann transport, 2 runs (10 atoms, 4 bands): 4 s (254 irreducible k-points) and 5 s (99 irreducible k-points) on 4 vCPUs (AMD EPYC).", "Together these used 9.4 vCPU-minutes."]}}